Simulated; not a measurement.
{"formula": "Ni3S2", "space_group": "Cmcm", "property": "orbital make-up of the electronic states", "method": {"name": "r²SCAN, with Löwdin's projections of the states", "program": "our DFT code", "known_error": "In our tests on 61 crystals, our DFT code and VASP agreed within 0.05 eV on a centre and 1 point on a share nine times in ten, but another choice of orbitals often changes a share by 10 to 60% of itself, and typically moves a centre by 0.1 eV, or by 0.3 for an early metal's d and 0.7 for a metal's p."}, "notes": ["Our DFT code projects the states on free atoms' orbitals, made orthogonal by Löwdin's method, and our own script averages over energy, so counts and shares are approximate.", "A shell's centre is the mean energy of the middle 80% of its filled states, over all its element's atoms, and its marks are the means around their 10% and 90% points. Its count includes its share of the bonds, so a formally empty shell has one too.", "Energies are from the Fermi level, and states are counted down to −12 eV, or −17 for S 3p. A shell may have gaps between its marks, so its centre is a mean and needn't be a level. Weight in a distant band can pull a mark far out, and the centre too.", "Densities of states are of both spins, and are converged to about 5%, except beside narrow peaks and in dips. Those at the Fermi level are averaged over about 0.1 eV, so beside a steep edge they take in its tail.", "The rest of the states lies in shells that aren't named, such as most elements' outer s, or in no orbital, as between the atoms. Most metals' empty p shells aren't projected on, so their neighbours' counts and shares take in part of that weight."], "caution": "The crystal's structure or ground state is in some doubt; see the notes after the results.", "values": {"filled_shells": {"Ni 3d": {"electrons_per_atom": 8.8, "centre_eV": -2.17, "lower_mark_eV": -4.5, "upper_mark_eV": -0.8}, "S 3p": {"electrons_per_atom": 4.6, "centre_eV": -5.86, "lower_mark_eV": -8.0, "upper_mark_eV": -2.0}}, "states_at_the_fermi_level_per_eV_per_atom": 0.5, "mean_states_per_eV_per_atom_in_ranges_from_the_fermi_level": {"−1.5 to 0 eV": 1.16, "−0.3 to 0 eV": 0.6, "0 to 0.3 eV": 0.55, "0 to 1.5 eV": 0.53}, "shares_at_the_fermi_level_percent": {"Ni 3d": 71, "S 3p": 22, "the rest": 8}, "states_at_the_fermi_level_per_eV_per_atom_of_its_element": {"Ni 3d": 0.59, "S 3p": 0.27}}, "structure": {"cell": {"a": 3.219, "b": 11.11, "c": 6.795}, "sites": [["Ni", "4c", 0, 0.4643, 0.25], ["Ni", "8f", 0, 0.3337, 0.5684], ["S", "4a", 0, 0, 0], ["S", "4c", 0, 0.2593, 0.25]], "relaxed_in": "r²SCAN", "starting_structure": "a calculated one from the Open Quantum Materials Database"}, "ground_state": {"method": "r²SCAN", "program": "our DFT code", "energy_above_hull_meV_per_atom": 137, "magnetic_order": "antiferromagnetic"}, "notes_on_the_results": {"notes": ["Within 1.5 eV of the Fermi level the density of states, per eV and atom and averaged over about 0.1 eV, is highest (2.13) at the lower end of that range. Within 1.5 eV of the Fermi level it is lowest (0.095) at the upper end of that range.", "The remaining notes are on the crystal's structure and ground state.", "The crystal lies 137 meV per atom above another structure of this formula, a measured one (COD 9000564) in space group R32.", "Only some starts reach its moments, and DFT often gives such a metal moments that the real one lacks, so this one's may not be real."]}, "run_times": {"this_property": ["Our DFT code, r²SCAN single point with density of states (20 atoms, 252 k-points, 1,320-point k-mesh for the density of states, spin-polarised): 2.2 min on 16 vCPUs (AMD EPYC)."]}}